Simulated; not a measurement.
{"material": "amorphous ZrO₂", "defect": "Sr in place of Zr", "method": "These results are calculated by density functional theory, in the hybrid HSE06 unless a key names another functional. The film is modelled by 6 periodic cells, with no surface, which were chosen from 12 for a low energy and a wide gap. First the learned potential PET-MAD-S 1.6 quenched them from the melt at about 70 K/ps, with springs to keep hot anions from pairing. r²SCAN then aged each by keeping whichever of over 100 local disturbances lowered it, and r²SCAN+rVV10 relaxed it to zero stress. Plain r²SCAN then relaxed its atoms once more. Each site is a random Zr atom of a cell. The film only relaxes about the defect, and isn't melted or annealed with it, so an impurity that was there during growth may be bonded otherwise. Our plane-wave PAW DFT code relaxed each charge at fixed volume and spin, first in r²SCAN (500 eV) from distorted starts and from the neighbouring charges' structures, and then in HSE06 (450 eV) from the best of those, at Γ. Spin–orbit coupling and zero-point motion are left out. Charged cells have Kumagai and Oba's correction, and vertical levels that of Gake et al., both in our own code, with the film's dielectric constants from perturbation theory in r²SCAN, at Γ in one to three of its cells.", "known_error": "In our tests, mostly on vacancies, H and main-group guests in oxides and nitrides, a site's thermodynamic level in HSE06 moved by 0.05 eV in VASP at the same structures (root mean square), by 0.2 in a cell four times as large, and by 0.2 with 60% more starts, which moved a mean of six sites by 0.1. Most hardly moved, and a few by 1 eV or more. Those starts moved HSE06's vertical levels by 0.4 eV, and formation energies in both HSE06 and r²SCAN by 0.2, apart from two sites in Si₃N₄. Where we compared them, HSE06's gaps of such cells lay from about 1.5 eV under measured ones (SiO₂ and AlN) to about 1 over (Nb₂O₅), so whether a level near an edge is in a real film's gap isn't settled.", "check_against_measurements": "In HSE06, eleven vertical levels in amorphous oxides were 0.9 eV from measured absorption, photoemission and detrapping energies (root mean square), which misses our bar of 0.6, though an absorption also has the attraction that these leave out. The error in a change was 1.2 eV, against 2.1 for predicting none. HSE06's thermodynamic levels in two silicate glasses failed against redox potentials in melts: under 80% of pairs were in order, and changes were worse than predicting none. A melt compensates each charge and these cells don't, and the errors follow the defect's charge, by about 1 eV for each unit.", "definitions": "A level is the Fermi level at which two relaxed charges are equal in energy, whatever barrier lies between them. A vertical level keeps the atoms of its first charge, and has no attraction between electron and hole. Each method's edges are its own highest filled and lowest empty levels of the same cell with nothing added. They can be tail states, and they and the film's own traps can lie on the miscoordinated atoms that a fast quench leaves. U is the level at which a charge gains an electron less that at which it loses one. It is given only at sites where every carrier is on or beside the defect, and the spin on the Sr changes in both steps with no bond between anions made or broken, so its mean needn't be the difference of the mean levels. A carrier counts as spread if under about half of it lies in a sphere of 15 atoms' volume. So small a cell can't hold a shallow, hydrogen-like state. A state with no unpaired electron is spin-restricted. Each method has its own state of each charge, which is the lowest that it found, except that one with a spread carrier has to be 0.7 eV lower to count, and one with a carrier trapped elsewhere 0.5 eV. Charges that weren't tried can be lower, as the film itself can trap further carriers. A bond is any contact within 0.45 Å of the covalent radii's sum that no third atom bridges at over 80°. Formation energies have the Fermi level at the method's own valence edge, and exchange atoms with fcc Sr and ω-Zr. They leave out what the glass itself gained, where undoing the defect shows a gain. If the Sr held all the change, its formal valence would be the charge plus 4. An atom's spin or share is that in its Voronoi cell.", "charges_tried": ["0", "−1", "−2"], "site": "5 of 6", "place_angstrom": [3.29, 3.73, 0.51], "bonds_of_the_Zr_that_was_there_in_r2scan": "O at 2.01, O at 2.05, O at 2.05, O at 2.11, O at 2.15, O at 2.28 Å", "the_host_cells_atoms_by_number_of_bonds_in_r2scan": {"O": {"2": 2, "3": 42, "4": 27, "5": 1}, "Zr": {"5": 1, "6": 13, "7": 16, "8": 6}}, "structure_before_relaxing_made_from_the_r2scan_host": {"lattice_angstrom": [[11.204, 0.225, 0.148], [0.222, 10.818, -0.21], [0.147, -0.21, 11.094]], "positions_angstrom": {"O1": [10.89, 10.2, 6.5], "O2": [0.36, 4.47, 8.98], "O3": [2.7, 1.7, 4.26], "O4": [1.97, 10.28, 7.81], "O5": [10.08, 2.82, 10.54], "O6": [5.48, 2.83, 4.78], "O7": [5.04, 0.45, 3.21], "O8": [6.17, 8.89, 4.09], "O9": [1.92, 9.09, 10.5], "O10": [4.14, 3.15, 9.76], "O11": [0.84, 1.11, 2.37], "O12": [7.77, 1.85, 2.73], "O13": [2.63, 1.55, 0.39], "O14": [1.19, 3.8, 0.32], "O15": [4.67, 7.08, 9.78], "O16": [3.24, 2.9, 6.46], "O17": [1.28, 7.68, 4.29], "O18": [2.52, 5.21, 7.84], "O19": [7.47, 0.06, 6.06], "O20": [2.7, 5.44, 1.47], "O21": [10.28, 1.81, 4.56], "O22": [6.87, 7.38, 0.7], "O23": [0.3, 4.13, 6.04], "O24": [10.19, 2.56, 7.76], "O25": [10.8, 9.93, 1.43], "O26": [4.38, 7.54, 1.71], "O27": [7.12, 6.85, 3.22], "O28": [11.03, 7.25, 10.78], "O29": [4.79, 0.23, 5.97], "O30": [9.69, 4.94, 4.52], "O31": [9.7, 10.87, 9.05], "O32": [9.7, 5.46, 0.85], "O33": [10.07, 2.91, 2.05], "O34": [9.14, 7.84, 1.9], "O35": [2.51, 10.11, 5.38], "O36": [2.15, 5.13, 4.26], "O37": [9.0, 8.88, 10.55], "O38": [9.23, 0.97, 0.76], "O39": [6.36, 2.26, 7.9], "O40": [8.51, 8.19, 6.68], "O41": [6.8, 10.05, 9.03], "O42": [8.43, 10.26, 3.4], "O43": [9.81, 7.74, 4.38], "O44": [4.18, 0.34, 8.48], "O45": [7.2, 5.64, 5.64], "O46": [0.42, 6.78, 6.59], "O47": [3.89, 7.79, 4.62], "O48": [4.35, 9.53, 10.66], "O49": [1.83, 1.82, 8.64], "O50": [10.95, 10.18, 3.94], "O51": [1.6, 7.66, 1.62], "O52": [2.91, 10.03, 2.82], "O53": [8.48, 4.42, 7.31], "O54": [7.82, 2.66, 5.45], "O55": [4.72, 5.53, 3.45], "O56": [4.66, 5.13, 5.95], "O57": [5.74, 7.42, 6.9], "O58": [7.32, 7.23, 9.29], "O59": [0.99, 1.46, 6.32], "O60": [2.79, 7.69, 7.61], "O61": [0.53, 0.34, 10.2], "O62": [7.14, 1.96, 10.75], "O63": [0.31, 8.46, 8.47], "O64": [6.81, 9.99, 0.74], "O65": [9.6, 6.25, 8.82], "O66": [7.54, 4.67, 2.09], "O67": [2.15, 6.25, 10.26], "O68": [5.98, 4.94, 8.21], "O69": [3.77, 3.03, 2.38], "O70": [11.19, 6.23, 2.79], "O71": [7.97, 4.44, 10.28], "O72": [5.27, 4.54, 0.44], "Zr73": [6.42, 3.89, 6.37], "Zr74": [3.07, 7.94, 0.08], "Zr75": [6.74, 1.24, 4.27], "Zr76": [5.82, 5.89, 1.76], "Zr77": [6.13, 8.51, 10.31], "Zr78": [9.62, 4.12, 9.04], "Zr79": [8.42, 3.24, 0.89], "Zr80": [3.2, 1.03, 2.34], "Zr81": [0.26, 2.06, 0.53], "Zr82": [7.96, 0.06, 10.62], "Zr83": [11.11, 0.8, 8.26], "Zr84": [11.08, 8.49, 2.81], "Zr85": [0.84, 6.49, 8.65], "Zr86": [8.92, 6.85, 10.73], "Zr87": [10.99, 9.47, 10.43], "Zr88": [6.07, 3.49, 9.68], "Zr89": [9.68, 0.8, 2.75], "Zr90": [4.27, 6.28, 7.85], "Zr91": [3.67, 3.69, 4.51], "Zr92": [6.09, 0.3, 7.6], "Zr93": [0.67, 5.75, 0.69], "Zr94": [7.34, 8.83, 2.36], "Zr95": [0.93, 0.61, 4.47], "Zr96": [1.55, 3.49, 7.53], "Zr97": [9.26, 9.5, 5.44], "Zr98": [7.84, 6.55, 7.5], "Zr99": [2.96, 0.88, 6.88], "Zr100": [2.69, -0.08, 9.9], "Zr101": [9.7, 3.31, 5.79], "Zr102": [1.42, 8.63, 6.53], "Zr103": [9.01, 5.92, 2.86], "Zr104": [5.75, 6.85, 4.9], "Zr105": [2.85, 6.77, 3.14], "Zr106": [4.32, 9.78, 4.24], "Zr107": [0.25, 5.83, 4.84], "Sr108": [3.29, 3.73, 0.51]}}, "gap_in_hse06_ev": 5.26, "gap_in_r2scan_ev": 4.09, "levels": [{"charges": "0/−1", "above_valence_edge_in_hse06_ev": 2.19, "below_conduction_edge_in_hse06_ev": 3.07, "above_valence_edge_in_r2scan_ev": 1.25, "notes_on_hse06": ["Here the spin changes on the atoms beside the Sr, and hardly on the Sr itself."]}, {"charges": "−1/−2", "above_valence_edge_in_hse06_ev": 1.19, "below_conduction_edge_in_hse06_ev": 4.07, "above_valence_edge_in_r2scan_ev": 0.33, "notes_on_hse06": ["Here the spin changes on the atoms beside the Sr, and hardly on the Sr itself."]}, {"charges": "0/−2", "above_valence_edge_in_hse06_ev": 1.69, "below_conduction_edge_in_hse06_ev": 3.57, "above_valence_edge_in_r2scan_ev": 0.79}], "vertical_levels": [{"from_charge": "−1", "to_charge": "−2", "above_valence_edge_in_hse06_ev": 3.52, "below_conduction_edge_in_hse06_ev": 1.74}], "states_in_hse06": [{"charge": "0", "unpaired_electrons": 0, "carriers": "on or beside the defect", "lowest_of_the_charges_tried_at_fermi_levels": "below 1.69 eV", "formation_energy_in_r2scan_ev": 5.52, "bonds_of_the_added_Sr": "O at 2.34, O at 2.36, O at 2.54, O at 2.56, O at 2.65, O at 2.69, O at 2.83, O at 3.01 Å", "new_bonds_between_anions": ["O10–O44 at 1.44 Å"], "other_minima": [{"uncorrected_energy_over_this_in_hse06_ev": 0.22, "unpaired_electrons": 0}, {"uncorrected_energy_over_this_in_hse06_ev": 1.23, "unpaired_electrons": 2}], "unpaired_electrons_tried_in_either_method": [0, 2], "starts": {"HSE06": 4, "r²SCAN": 25}, "largest_force_ev_per_angstrom": 0.025, "relaxed_positions_of_atoms_that_moved_over_0.15_angstrom": {"O3": [2.45, 2.26, 3.93], "O4": [2.15, 10.3, 7.84], "O6": [5.42, 2.8, 4.95], "O10": [4.47, 1.59, 9.65], "O11": [0.43, 1.07, 2.32], "O13": [2.46, 1.55, 0.53], "O14": [1.08, 3.93, 0.67], "O18": [2.65, 5.02, 8.01], "O20": [3.69, 6.08, 1.34], "O23": [0.27, 4.14, 5.87], "O24": [10.36, 2.61, 7.71], "O26": [3.92, 8.47, 2.25], "O27": [7.2, 6.82, 3.35], "O29": [4.75, 0.02, 6.11], "O32": [9.54, 5.48, 0.72], "O33": [9.95, 3.09, 2.07], "O39": [6.47, 2.08, 7.78], "O43": [9.9, 7.83, 4.5], "O44": [4.31, 0.61, 8.61], "O47": [3.86, 7.85, 4.84], "O51": [1.49, 7.42, 1.66], "O52": [2.75, 10.69, 2.85], "O55": [4.72, 5.68, 3.62], "O60": [2.76, 7.56, 7.7], "O62": [7.19, 1.77, 10.83], "O66": [7.34, 4.55, 1.96], "O67": [2.11, 6.13, 10.41], "O68": [5.72, 4.64, 8.31], "O69": [4.31, 3.38, 2.56], "O70": [10.99, 6.2, 2.8], "O71": [7.91, 4.15, 10.15], "O72": [5.03, 4.04, -0.01], "Zr74": [3.11, 7.9, 0.27], "Zr76": [5.3, 4.96, 1.75], "Zr80": [3.43, 1.51, 2.35], "Zr85": [1.02, 6.51, 8.67], "Zr88": [6.25, 3.13, 9.61], "Zr91": [3.69, 3.89, 4.59], "Zr92": [6.24, 0.14, 7.47], "Zr93": [0.42, 5.79, 0.71], "Zr95": [0.99, 0.71, 4.32], "Zr96": [1.43, 3.46, 7.35], "Zr100": [2.73, -0.06, 10.09], "Zr103": [8.85, 5.8, 2.8], "Zr105": [2.95, 6.88, 3.23], "Zr106": [4.18, 9.72, 3.96], "Sr108": [2.83, 3.97, -0.88]}}, {"charge": "−1", "unpaired_electrons": 1, "carriers": "on or beside the defect", "formation_energy_in_r2scan_ev": 6.77, "correction_included_in_hse06_ev": 0.01, "bonds_of_the_added_Sr": "O at 2.34, O at 2.38, O at 2.52, O at 2.53, O at 2.56, O at 2.69, O at 2.83, O at 3.01 Å", "atoms_with_most_spin": [{"atom": "O10", "spin": 0.85, "from_the_added_atom_angstrom": 2.5, "bonds": "Zr at 2.19, Zr at 2.52, Sr at 2.53 Å"}, {"atom": "O44", "spin": 0.1, "from_the_added_atom_angstrom": 4.3, "bonds": "Zr at 2.05, Zr at 2.09, Zr at 2.15 Å"}], "other_minima": [{"uncorrected_energy_over_this_in_hse06_ev": -0.2, "unpaired_electrons": 1, "carriers": "some trapped elsewhere in the film"}, {"uncorrected_energy_over_this_in_hse06_ev": 0.07, "unpaired_electrons": 1}, {"uncorrected_energy_over_this_in_hse06_ev": 0.07, "unpaired_electrons": 1, "carriers": "some trapped elsewhere in the film"}], "unpaired_electrons_tried_in_either_method": [1], "starts": {"HSE06": 4, "r²SCAN": 16}, "largest_force_ev_per_angstrom": 0.041, "relaxed_positions_of_atoms_that_moved_over_0.15_angstrom": {"O3": [2.45, 2.28, 3.9], "O10": [4.53, 1.8, 9.89], "O11": [0.42, 1.08, 2.32], "O13": [2.47, 1.55, 0.51], "O14": [1.08, 3.93, 0.67], "O18": [2.67, 5.0, 8.01], "O20": [3.68, 6.11, 1.35], "O23": [0.28, 4.13, 5.87], "O24": [10.35, 2.62, 7.71], "O26": [3.91, 8.49, 2.24], "O32": [9.55, 5.48, 0.73], "O33": [9.95, 3.11, 2.07], "O39": [6.37, 2.07, 7.8], "O42": [8.49, 10.11, 3.4], "O44": [4.2, 0.11, 8.38], "O47": [3.87, 7.87, 4.82], "O49": [1.94, 1.92, 8.62], "O51": [1.49, 7.45, 1.65], "O52": [2.75, 10.72, 2.85], "O55": [4.71, 5.7, 3.63], "O60": [2.74, 7.56, 7.67], "O62": [7.22, 1.79, 10.82], "O66": [7.36, 4.55, 1.97], "O67": [2.12, 6.14, 10.41], "O68": [5.76, 4.68, 8.29], "O69": [4.3, 3.42, 2.51], "O70": [11.0, 6.2, 2.8], "O71": [7.95, 4.16, 10.16], "O72": [5.07, 4.2, -0.03], "Zr74": [3.12, 7.93, 0.27], "Zr76": [5.32, 5.01, 1.76], "Zr80": [3.45, 1.53, 2.31], "Zr85": [1.02, 6.49, 8.67], "Zr88": [6.24, 3.14, 9.62], "Zr91": [3.68, 3.89, 4.57], "Zr92": [6.1, 0.13, 7.52], "Zr93": [0.43, 5.79, 0.71], "Zr95": [1.0, 0.72, 4.31], "Zr96": [1.47, 3.43, 7.33], "Zr100": [2.8, -0.03, 10.01], "Zr103": [8.86, 5.79, 2.8], "Zr105": [2.95, 6.91, 3.23], "Zr106": [4.2, 9.75, 3.93], "Sr108": [2.85, 3.99, -0.85]}}, {"charge": "−2", "unpaired_electrons": 0, "lowest_of_the_charges_tried_at_fermi_levels": "above 1.69 eV", "formation_energy_in_r2scan_ev": 7.1, "correction_included_in_hse06_ev": 0.23, "bonds_of_the_added_Sr": "O at 2.31, O at 2.34, O at 2.43, O at 2.44, O at 2.64, O at 2.65, O at 2.69 Å", "other_minima": [{"uncorrected_energy_over_this_in_hse06_ev": 0.67, "unpaired_electrons": 0}], "unpaired_electrons_tried_in_either_method": [0], "starts": {"HSE06": 2, "r²SCAN": 11}, "largest_force_ev_per_angstrom": 0.032, "relaxed_positions_of_atoms_that_moved_over_0.15_angstrom": {"O3": [2.43, 2.09, 4.06], "O10": [4.4, 4.17, 9.14], "O11": [0.49, 1.07, 2.26], "O14": [1.0, 3.91, 0.75], "O18": [2.44, 5.16, 7.72], "O20": [3.75, 6.1, 1.35], "O22": [6.63, 7.34, 0.73], "O26": [4.04, 8.42, 2.28], "O32": [9.56, 5.55, 0.87], "O33": [9.89, 2.94, 2.03], "O47": [3.83, 7.83, 4.86], "O51": [1.53, 7.43, 1.67], "O52": [2.7, 10.55, 2.89], "O53": [8.62, 4.38, 7.22], "O55": [4.77, 5.67, 3.63], "O60": [2.74, 7.54, 7.75], "O62": [7.21, 1.91, 10.58], "O67": [2.13, 6.1, 10.42], "O68": [6.37, 5.07, 8.08], "O69": [3.99, 3.28, 2.52], "O70": [11.04, 6.25, 2.83], "O72": [5.64, 4.27, 0.39], "Zr74": [3.12, 7.9, 0.25], "Zr76": [5.76, 5.69, 1.78], "Zr80": [3.37, 1.41, 2.35], "Zr85": [1.01, 6.49, 8.66], "Zr88": [6.26, 3.62, 9.57], "Zr90": [4.33, 5.96, 8.0], "Zr93": [0.41, 5.8, 0.72], "Zr104": [5.75, 6.97, 5.03], "Zr105": [2.98, 6.86, 3.23], "Zr106": [4.19, 9.71, 4.02], "Sr108": [3.24, 4.07, 0.1]}}]}